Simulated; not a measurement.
{"formula": "Ni2ScGeO6", "space_group": "P1", "property": "Bader charges", "method": {"name": "r²SCAN+U (U = 2.4 eV on Ni), with Bader's analysis of the density", "program": "our DFT code", "known_error": "In our tests on over 100 crystals, our DFT code's and VASP's mean charges of an element differed by 0.01 e in the median, and by about 0.3 e at most, in perchlorates, where our DFT code's match a calculation with all the electrons."}, "notes": ["Sites are numbered by element in the order of the structure's list, and are given only where an element's atoms differ by 0.05 e or more.", "A Bader charge is not an oxidation state: in a salt it's usually smaller, and in an alloy it also counts how the atoms share the space.", "Our own script averages the atoms' charges, and gives any maximum of the density on a bond between two like atoms of a non-metal or metalloid to those atoms.", "The remaining notes are on the crystal's structure and ground state.", "In our tests on oxides of divalent Mn or Ni, the gap in r²SCAN with a U was mostly too narrow, by up to 1.8 eV.", "r²SCAN+U can choose the wrong magnetic order, or give one to a crystal that really has none."], "values": {"mean_charges_e": {"Ni": 1.39, "Sc": 2.12, "Ge": 2.53, "O": -1.24}, "charges_of_unlike_sites_e": {"Ni1": 1.45, "Ni2": 1.33, "O1": -1.22, "O2": -1.22, "O3": -1.28, "O4": -1.28, "O5": -1.2, "O6": -1.21}, "mean_basin_volumes_Å3": {"Ni": 8.2, "Sc": 8.3, "Ge": 6.2, "O": 11.4}}, "structure": {"cell": {"a": 4.94, "b": 4.993, "c": 5.387, "alpha": 62.63, "beta": 89.63, "gamma": 61.44}, "sites": [["Ni", "1a", 0, 0, 0], ["Ni", "1a", 0.492, 0.0223, 0.4677], ["Sc", "1a", 0.2066, 0.593, 0.602], ["Ge", "1a", 0.6921, 0.6135, 0.0699], ["O", "1a", 0.0673, 0.1473, 0.2574], ["O", "1a", 0.2956, 0.0891, 0.8007], ["O", "1a", 0.4265, 0.5084, 0.278], ["O", "1a", 0.6099, 0.5132, 0.7896], ["O", "1a", 0.7929, 0.8022, 0.2616], ["O", "1a", 0.8926, 0.8209, 0.7993]], "relaxed_in": "r²SCAN+U (U = 2.4 eV on Ni)", "starting_structure": "a calculated one from the Alexandria database"}, "ground_state": {"method": "r²SCAN+U", "program": "our DFT code", "energy_above_hull_meV_per_atom": 70, "magnetic_order": "antiferromagnetic"}, "run_times": {"this_property": ["Our DFT code, r²SCAN+U single point with Bader charges (20 atoms, 192 k-points, spin-polarised): 63 s on 16 vCPUs (AMD EPYC)."]}}